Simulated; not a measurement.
{"formula": "Ca2Ga5Sn", "space_group": "Cmcm", "property": "Bader charges", "method": {"name": "r²SCAN, with Bader's analysis of the density", "program": "our DFT code", "known_error": "In our tests on over 100 crystals, our DFT code's and VASP's mean charges of an element differed by 0.01 e in the median, and by about 0.3 e at most, in perchlorates, where our DFT code's match a calculation with all the electrons."}, "notes": ["Sites are numbered by element in the order of the structure's list, and are given only where an element's atoms differ by 0.05 e or more.", "A Bader charge is not an oxidation state: in a salt it's usually smaller, and in an alloy it also counts how the atoms share the space.", "Our own script averages the atoms' charges, and gives any maximum of the density on a bond between two like atoms of a non-metal or metalloid to those atoms.", "Electrons between the atoms, as in an electride, count as an atom's unless the density has a maximum there.", "The values leave out spin–orbit coupling."], "values": {"mean_charges_e": {"Ca": 1.38, "Ga": -0.35, "Sn": -0.99}, "charges_of_unlike_sites_e": {"Ga1": -0.33, "Ga2": -0.31, "Ga3": -0.42}, "mean_basin_volumes_Å3": {"Ca": 15.0, "Ga": 22.2, "Sn": 35.6}}, "structure": {"cell": {"a": 4.432, "b": 18.008, "c": 8.844}, "sites": [["Ca", "4a", 0, 0, 0], ["Ca", "4c", 0, 0.2016, 0.25], ["Ga", "4c", 0, 0.4154, 0.25], ["Ga", "8f", 0, 0.1898, 0.6066], ["Ga", "8f", 0, 0.3492, 0.5051], ["Sn", "4c", 0, 0.5641, 0.25]], "relaxed_in": "r²SCAN", "starting_structure": "a calculated one from the Alexandria database"}, "ground_state": {"method": "r²SCAN", "program": "our DFT code", "energy_above_hull_meV_per_atom": 59, "magnetic_order": "none"}, "run_times": {"this_property": ["Our DFT code, r²SCAN single point with Bader charges (16 atoms, 270 k-points): 30 s on 16 vCPUs (Intel Xeon)."]}}